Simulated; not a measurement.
{"formula": "YbFe5P3", "space_group": "Pnma", "property": "orbital make-up of the electronic states", "method": {"name": "r²SCAN, with Löwdin's projections of the states", "program": "our DFT code", "known_error": "In our tests on 61 crystals, our DFT code and VASP agreed within 0.05 eV on a centre and 1 point on a share nine times in ten, but another choice of orbitals often changes a share by 10 to 60% of itself, and typically moves a centre by 0.1 eV, or by 0.3 for an early metal's d and 0.7 for a metal's p."}, "notes": ["Our DFT code projects the states on free atoms' orbitals, made orthogonal by Löwdin's method, and our own script averages over energy, so counts and shares are approximate.", "A shell's centre is the mean energy of the middle 80% of its filled states, over all its element's atoms, and its marks are the means around their 10% and 90% points. Its count includes its share of the bonds, so a formally empty shell has one too.", "Energies are from the Fermi level, and states are counted down to −12 eV, or −17 for Yb 5d and P 3p. A shell may have gaps between its marks, so its centre is a mean and needn't be a level. Weight in a distant band can pull a mark far out, and the centre too.", "Densities of states are of both spins, and are converged to about 5%, except beside narrow peaks and in dips. Those at the Fermi level are averaged over about 0.1 eV, so beside a steep edge they take in its tail.", "The rest of the states lies in shells that aren't named, such as most elements' outer s, or in no orbital, as between the atoms. Most metals' empty p shells aren't projected on, so their neighbours' counts and shares take in part of that weight.", "The d shell of Yb is wide enough to take in part of the neighbours' states, so its weight in the filled states and at the Fermi level can be too high.", "These states are calculated without spin–orbit coupling, which would split Yb 4f.", "The remaining notes are on the crystal's structure and ground state.", "r²SCAN binds trivalent Yb too weakly, by about 0.6 eV for each Yb atom beyond its usual error, and divalent YbCl₂ by 0.4, in our tests against measurement. It also puts Yb's filled 4f levels too high, which narrows the gap of a compound of divalent Yb or closes it.", "r²SCAN can give a metal moments that are too large, or that the real one lacks, and can choose the wrong order."], "values": {"filled_shells": {"Yb 5d": {"electrons_per_atom": 2.5, "centre_eV": null, "lower_mark_eV": null, "upper_mark_eV": -0.9}, "Yb 4f": {"electrons_per_atom": 13.6, "centre_eV": -0.48, "lower_mark_eV": -0.7, "upper_mark_eV": -0.3}, "Fe 3d": {"electrons_per_atom": 6.7, "centre_eV": -3.0, "lower_mark_eV": -5.3, "upper_mark_eV": -0.9}, "P 3p": {"electrons_per_atom": 3.9, "centre_eV": -5.01, "lower_mark_eV": -7.1, "upper_mark_eV": -1.8}}, "states_at_the_fermi_level_per_eV_per_atom": 0.5, "mean_states_per_eV_per_atom_in_ranges_from_the_fermi_level": {"−1.5 to 0 eV": 1.59, "−0.3 to 0 eV": 0.72, "0 to 0.3 eV": 0.52, "0 to 1.5 eV": 0.79}, "shares_at_the_fermi_level_percent": {"Fe 3d": 64, "Yb 4f": 16, "P 3p": 9, "Yb 5d": 4, "the rest": 6}, "states_at_the_fermi_level_per_eV_per_atom_of_its_element": {"Yb 5d": 0.2, "Yb 4f": 0.74, "Fe 3d": 0.58, "P 3p": 0.14}}, "structure": {"cell": {"a": 12.232, "b": 3.607, "c": 10.744}, "sites": [["Yb", "4c", 0.2078, 0.25, 0.0891], ["Fe", "4c", 0.182, 0.25, 0.7914], ["Fe", "4c", 0.1909, 0.25, 0.3821], ["Fe", "4c", 0.4355, 0.25, 0.9634], ["Fe", "4c", 0.4766, 0.25, 0.2209], ["Fe", "4c", 0.4967, 0.25, 0.5923], ["P", "4c", 0.1172, 0.25, 0.5889], ["P", "4c", 0.3769, 0.25, 0.7625], ["P", "4c", 0.38, 0.25, 0.4166]], "relaxed_in": "r²SCAN", "starting_structure": "a calculated one from the Materials Project"}, "ground_state": {"method": "r²SCAN", "program": "our DFT code", "energy_above_hull_meV_per_atom": 0, "magnetic_order": "antiferromagnetic"}, "notes_on_the_results": {"notes": ["Part of Yb 5d lies far down, among the s bands, which pull its lower mark down to −12.3 eV, and can pull its centre too, which comes out at −4.92 eV, so neither is given as a value.", "Within 1.5 eV of the Fermi level the density of states, per eV and atom and averaged over about 0.1 eV, is highest (5.56) at −0.45 eV. It stays above half of that from −0.62 to −0.33 eV. Within 1.5 eV of the Fermi level it is lowest (0.49) at +0.15 eV.", "The remaining notes are on the crystal's structure and ground state.", "Spin–orbit coupling takes the ground state's density of states at the Fermi level from 0.50 to 0.63 per eV per atom."]}, "run_times": {"this_property": ["Our DFT code, r²SCAN single point with density of states (36 atoms, 120 k-points, 648-point k-mesh for the density of states, spin-polarised): 10 min on 16 vCPUs (AMD EPYC)."]}}